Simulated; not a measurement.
{"what": "The least recoil energy that knocks F off a surface, as in sputtering and in the ion step of plasma atomic layer etching", "surface": "bare diamond(100), with symmetric dimers (2×1), then modified (added F: 20 in the cell, or 19.8 per nm²)", "kick": "It's given to the F atom, along the outward normal.", "series": "Other records change the material, its ending, the modifier, its coverage, the kicked atoms or the angle.", "method": "Born–Oppenheimer molecular dynamics in plane-wave PAW DFT, with r²SCAN in VASP, a cutoff of 400 eV and no dipole correction. It has a shifted 2×2 mesh, Gaussian smearing of 0.08 eV, whose free energy it follows, and the PAW files C, F and H.", "search": "The kicked atoms are given one common velocity, and the rest start still, at 0 K. Velocity Verlet moves them on VASP's forces, with no thermostat and a time step that keeps each move under about 0.1 Å. As bonds stretch, the electrons are solved again from spin-polarised starts, and a lower state is taken. A trial near the threshold then goes back to about where that state became the lower. The energy that it still gains is added to the outward motion of the kicked atoms and their ligands. A trial ends once the leading atom has turned back, or has come clear, with whatever it carries, by 2.5 Å more than the covalent radii's sum and at least 4 Å, or by 0.8 Å less once it's over the whole slab and pulled by under 0.2 eV/Å. One that does neither in 1.6 ps or 700 steps, or that nears the slab's next image, counts as not leaving. One that is clear counts as leaving if it has energy to spare. That is its kinetic energy along the normal, less the binding that remains and the numerical drift of the total energy, of which a hot molecule, or one with atoms that weren't kicked, is charged only its rise's share. The binding comes from the slab and the fragment calculated apart, each neutral and as it stands. Kicks are tried until one that takes it off and one that doesn't lie within 6%. That assumes that a stronger kick never does less, which can fail where the atom runs into others or can take them with it. Where that seemed likely, a weaker kick was tried too.", "limits": "This is one site and one direction, and counts only the first flight. What leaves is taken to be neutral, and the electrons stay in their lowest state that was found. Their total spin is free to change, which a real flight may be too quick for, and would then cost more. There are no vibrations, which would spread the threshold, and no spin–orbit coupling, which would lower it for a heavy open-shell atom. It isn't the ion energy at which sputtering begins, since an ion passes on only part of its energy, and that has to be turned outwards.", "check_against_measurements": "Three thresholds in r²SCAN were checked against electron-beam damage. A threshold's largest part is the energy to free an atom, which was checked by 24 elements' cohesive energies, without zero-point or spin–orbit terms. In r²SCAN those are a mean of 0.36 eV (6%) off, and the differences between elements 0.51 eV (25%), of which 94% have the right sign. The three thresholds meet the marks that were set beforehand, but those differences miss theirs, of 20%, so a comparison between elemental solids is rough. Its bonds to other elements weren't checked.", "slab": "C₁₂₈F₂₀H₁₆, over 101 Å². The slab was cut from the bulk crystal, with 8 atomic layers and a back of H-ended dimers. The lowest 3 layers and their H are held. Of the surface before its modification: In r²SCAN+rVV10 this slab is slightly lower with weak magnetic moments, which may be an artefact of the functional. The modified layer is the lowest, in r²SCAN+rVV10 in our DFT code, of those that learned potentials proposed after 18,588 trial structures. A plasma leaves a layer that is less ordered, and often thicker. Its lattice is r²SCAN+rVV10's, from our DFT code. Its free atoms were relaxed in r²SCAN in VASP, to a largest force of 0.04 eV/Å.", "threshold_in_r²SCAN": {"eV": 1.85, "between_eV": [1.817, 1.876], "found": "as the middle of those two kicks, to within 1.6%", "the_F_leaves_just_above_it_as": "F₃C"}, "the_kicked_atoms": {"about": "In r²SCAN, before the kick. Bonds are judged by distance, up to 1.25 times the covalent radii's sum, but none is counted between a compound's cations, and only one for an H on a non-metal. Bader's charges scatter by about 0.1 e between like atoms, and divide a bond between the host's own atoms unreliably.", "kicked_mass_Da": 19.0, "depth_of_the_F_under_the_highest_atom_Å": 0.0, "bonds_to_the_rest_Å": {"F–C": [1.35]}, "Bader_charges_e": {"the_kicked_F": -0.65, "mean_of_the_atoms_that_hold_it": {"C": 1.93}}, "the_slab's_gap_on_these_k_points_eV": 2.33}, "frozen_removal_energy": {"about": "The energy to take the kicked atoms far away with every atom frozen, theirs and the slab's, as single points on the r²SCAN structure. The slab and the free atoms are each neutral, and each the lowest that a few starting spins led to. The other methods start from r²SCAN's electronic states, and only rVV10 has long-range dispersion. Nothing relaxes, so it's more than a desorption energy.", "eV": {"r²SCAN": 4.8, "r²SCAN+rVV10": 4.9, "PBEsol": 5.43, "RPBE": 4.47, "HSE06": 4.77}, "the_methods": "agree that it costs energy", "spread_eV": 0.96, "spread_%_of_r²SCAN's": 20.1, "moments_in_r²SCAN_μB": {"free F": 1, "the slab that is left": 1.0}}, "trials_in_r²SCAN": [{"kick_eV": 1.279, "outcome": "the F turned back", "after_fs": 57, "steps_calculated": 23, "highest_rise_Å": 0.73, "drift_of_the_total_energy_%_of_the_kick": 3.7}, {"kick_eV": 1.651, "outcome": "the F turned back", "after_fs": 62, "steps_calculated": 25, "highest_rise_Å": 0.84, "drift_of_the_total_energy_%_of_the_kick": 3.6}, {"kick_eV": 1.76, "outcome": "the F turned back", "after_fs": 85, "steps_calculated": 58, "highest_rise_Å": 0.91, "gained_by_changes_of_spin_state_eV": 0.07, "drift_of_the_total_energy_%_of_the_kick": 5.3}, {"kick_eV": 1.817, "outcome": "the F turned back", "after_fs": 90, "steps_calculated": 60, "highest_rise_Å": 0.92, "gained_by_changes_of_spin_state_eV": 0.07, "drift_of_the_total_energy_%_of_the_kick": 5.2}, {"kick_eV": 1.876, "outcome": "F₃C leaves", "after_fs": 329, "steps_calculated": 151, "highest_rise_Å": 3.12, "binding_that_remains_eV": 0.04, "gained_by_changes_of_spin_state_eV": 0.07, "drift_of_the_total_energy_%_of_the_kick": 14.0}, {"kick_eV": 2.131, "outcome": "F₃C leaves", "after_fs": 230, "steps_calculated": 111, "highest_rise_Å": 1.71, "binding_that_remains_eV": 0.04, "gained_by_changes_of_spin_state_eV": 0.07, "drift_of_the_total_energy_%_of_the_kick": 8.7}, {"kick_eV": 3.551, "outcome": "F₃C leaves", "after_fs": 126, "steps_calculated": 54, "highest_rise_Å": 2.77, "kinetic_energy_along_the_normal_eV": 1.3, "binding_that_remains_eV": 0.07, "spare_eV": 1.16, "gained_by_changes_of_spin_state_eV": 0.03, "drift_of_the_total_energy_%_of_the_kick": 3.0}, {"kick_eV": 5.919, "outcome": "F₃C leaves", "after_fs": 115, "steps_calculated": 64, "highest_rise_Å": 3.36, "kinetic_energy_along_the_normal_eV": 1.79, "binding_that_remains_eV": 0.0, "spare_eV": 1.67, "gained_by_changes_of_spin_state_eV": 0.03, "drift_of_the_total_energy_%_of_the_kick": 3.4}, {"kick_eV": 7.021, "outcome": "F₃C leaves", "after_fs": 121, "steps_calculated": 100, "highest_rise_Å": 3.83, "kinetic_energy_along_the_normal_eV": 2.03, "binding_that_remains_eV": 0.14, "spare_eV": 1.73, "gained_by_changes_of_spin_state_eV": 0.07, "drift_of_the_total_energy_%_of_the_kick": 5.1}], "the_slowest_flight_that_left": {"about": "In r²SCAN, after the kick of 1.876 eV. The rise, the kinetic energy and the pull are along the normal, for the centre of mass of the kicked atoms with any ligands that hung on them, less any that have broken away. Their moment is that within the PAW spheres, which hold only part of it.", "columns": ["fs", "rise_Å", "kinetic_energy_eV", "the_cell's_potential_energy_eV", "pull_back_eV_per_Å", "moment_μB"], "rows": [[14.62, 0.56, 0.76, 0.67, 3.17, 0.0], [193.97, 1.02, 0.26, 1.02, -0.12, 0.06], [219.96, 1.5, 0.25, 1.25, 0.94, 0.07], [253.75, 2.02, 0.26, 1.13, 0.46, 0.06], [282.34, 2.53, 0.17, 1.1, 2.0, 0.08], [321.33, 3.02, 0.12, 1.19, 0.3, 0.06]], "hardest_pull_eV_per_Å": 3.17, "at_a_rise_of_Å": 0.56, "as_F₃C_comes_clear": {"angle_from_the_normal_deg": 8, "kinetic_energy_of_its_sideways_motion_eV": 0.01, "kinetic_energy_of_its_rotation_and_vibration_eV": 0.3, "kinetic_energy_of_the_slab_eV": 0.4, "largest_move_of_an_atom_of_the_slab_Å": 0.74}}, "least_energy_of_a_particle_that_could_give_the_kick": {"about": "By the kinematics of one elastic head-on collision, from the r²SCAN threshold. They hold only for one direct hit from behind the atom, as by an electron that has crossed a thin foil, and aren't thresholds for a plasma's ions.", "an_ion_eV": {"He": 3.21, "Ne": 1.85, "Ar": 2.11, "Kr": 3.06, "Xe": 4.18}, "an_electron_keV": 15.7}, "tests_of_the_method": {"The frozen removal energy in r²SCAN on a Γ-centred 3×3 mesh": {"eV": 4.8, "difference_eV": 0.0, "difference_%": 0.0}, "The frozen removal energy in r²SCAN with harder or semicore PAW files at 600 eV": {"eV": 4.89, "difference_eV": 0.09, "difference_%": 1.9}}, "structure": {"about": "In Å, with atoms counted from 0.", "cell": [[10.062, 0.0, 0.0], [0.0, 10.062, 0.0], [0.0, 0.0, 23.5]], "symbols": ["C", "C", "C", "C", "C", "C", "C", "C", "C", "C", "C", "C", "C", "C", "C", "C", "C", "C", "C", "C", "C", "C", "C", "C", "C", "C", "C", "C", "C", "C", "C", "C", "C", "C", "C", "C", "C", "C", "C", "C", "C", "C", "C", "C", "C", "C", "C", "C", "H", "H", "H", "H", "H", "H", "H", "H", "H", "H", "H", "H", "H", "H", "H", "H", "C", "C", "C", "C", "C", "C", "C", "C", "C", "C", "C", "C", "C", "C", "C", "C", "C", "C", "C", "C", "C", "C", "C", "C", "C", "C", "C", "C", "C", "C", "C", "C", "C", "C", "C", "C", "C", "C", "C", "C", "F", "F", "F", "F", "F", "F", "F", "F", "F", "F", "C", "C", "C", "C", "C", "C", "C", "C", "C", "C", "C", "C", "C", "C", "C", "C", "C", "C", "C", "C", "C", "C", "C", "C", "C", "C", "C", "C", "C", "C", "C", "C", "C", "C", "C", "C", "C", "C", "C", "C", "F", "F", "F", "F", "F", "F", "F", "F", "F", "F"], "positions": [[2.516, 2.103, 3.038], [2.516, 5.511, 3.014], [2.516, 7.133, 3.038], [2.516, 0.481, 3.013], [5.032, 2.103, 3.038], [5.031, 5.511, 3.014], [5.031, 7.133, 3.038], [5.032, 0.481, 3.013], [7.547, 2.103, 3.038], [7.547, 5.511, 3.014], [7.547, 7.133, 3.038], [7.547, 0.481, 3.013], [0.001, 2.103, 3.038], [0.0, 5.511, 3.014], [0.0, 7.133, 3.038], [0.001, 0.481, 3.013], [3.774, 5.146, 3.818], [3.774, 7.481, 3.853], [3.774, 0.115, 3.818], [3.774, 2.451, 3.853], [6.289, 5.146, 3.818], [6.289, 7.481, 3.853], [6.289, 0.115, 3.818], [6.289, 2.451, 3.853], [8.804, 5.146, 3.818], [8.804, 7.481, 3.853], [8.805, 0.115, 3.818], [8.804, 2.451, 3.853], [1.258, 5.146, 3.818], [1.258, 7.481, 3.852], [1.258, 0.115, 3.818], [1.258, 2.451, 3.853], [3.774, 3.819, 4.641], [3.774, 6.286, 4.83], [3.774, 8.85, 4.641], [3.774, 1.255, 4.829], [6.289, 3.819, 4.642], [6.289, 6.286, 4.83], [6.289, 8.85, 4.641], [6.289, 1.255, 4.83], [8.804, 3.819, 4.641], [8.804, 6.286, 4.83], [8.804, 8.85, 4.641], [8.804, 1.255, 4.829], [1.258, 3.819, 4.641], [1.258, 6.286, 4.829], [1.258, 8.85, 4.641], [1.258, 1.255, 4.83], [2.516, 2.549, 2.038], [2.516, 5.096, 2.001], [2.516, 7.579, 2.038], [2.516, 0.067, 2.0], [5.032, 2.549, 2.038], [5.031, 5.096, 2.001], [5.031, 7.579, 2.038], [5.032, 0.066, 2.0], [7.547, 2.549, 2.038], [7.546, 5.096, 2.001], [7.546, 7.578, 2.038], [7.547, 0.067, 2.0], [0.001, 2.549, 2.038], [0.0, 5.096, 2.001], [0.0, 7.579, 2.038], [0.001, 0.066, 2.0], [5.026, 6.293, 5.673], [5.032, 8.845, 5.56], [7.545, 6.291, 5.676], [7.545, 8.841, 5.566], [0.005, 6.295, 5.693], [0.003, 8.847, 5.577], [2.516, 6.296, 5.69], [2.518, 8.845, 5.576], [5.029, 5.041, 6.547], [5.029, 7.588, 6.453], [7.552, 5.037, 6.553], [7.539, 7.581, 6.464], [0.003, 5.039, 6.59], [0.004, 7.598, 6.481], [2.51, 5.038, 6.572], [2.524, 7.594, 6.485], [6.244, 7.587, 7.334], [6.289, -0.005, 7.457], [8.788, 7.594, 7.325], [8.793, 0.011, 7.501], [1.273, 7.607, 7.355], [1.269, 0.012, 7.526], [3.824, 7.609, 7.356], [3.773, 0.001, 7.48], [6.289, 6.355, 8.286], [6.26, 8.766, 8.228], [8.793, 6.394, 8.299], [8.767, 8.754, 8.322], [1.273, 6.401, 8.305], [1.275, 8.758, 8.397], [3.802, 6.378, 8.267], [3.794, 8.777, 8.297], [7.447, 8.379, 9.122], [7.523, 1.729, 9.103], [-0.042, 8.36, 9.14], [-0.004, 1.718, 9.102], [2.583, 8.353, 9.283], [2.573, 1.696, 9.076], [2.511, 8.62, 10.94], [5.058, 1.308, 9.177], [2.734, 0.963, 10.197], [5.101, 0.194, 9.955], [5.077, 2.32, 10.091], [3.741, 8.824, 11.43], [2.001, 7.54, 11.569], [9.902, 3.716, 10.433], [7.409, 8.824, 10.402], [7.524, 1.267, 10.384], [1.739, 9.603, 11.424], [-0.001, 1.214, 10.365], [5.027, 11.324, 5.672], [5.032, 13.876, 5.56], [7.545, 11.322, 5.676], [7.545, 13.872, 5.567], [0.005, 11.326, 5.693], [0.003, 13.878, 5.577], [2.516, 11.327, 5.689], [2.518, 13.875, 5.576], [5.029, 10.072, 6.547], [5.029, 12.619, 6.453], [7.552, 10.068, 6.553], [7.539, 12.612, 6.464], [0.003, 10.07, 6.59], [0.004, 12.629, 6.481], [2.51, 10.069, 6.571], [2.524, 12.625, 6.485], [6.244, 12.618, 7.334], [6.289, 5.026, 7.457], [8.788, 12.625, 7.325], [8.793, 5.041, 7.501], [1.273, 12.637, 7.355], [1.269, 5.043, 7.527], [3.824, 12.64, 7.356], [3.773, 5.032, 7.48], [6.289, 11.386, 8.286], [6.26, 13.797, 8.228], [8.793, 11.425, 8.299], [8.767, 13.785, 8.322], [1.273, 11.432, 8.305], [1.275, 13.788, 8.397], [3.802, 11.409, 8.267], [3.794, 13.808, 8.298], [7.447, 13.41, 9.122], [7.523, 6.76, 9.103], [-0.042, 13.391, 9.14], [-0.004, 6.749, 9.101], [2.583, 13.384, 9.283], [2.573, 6.727, 9.076], [2.511, 13.65, 10.94], [5.058, 6.339, 9.177], [2.734, 5.994, 10.197], [5.1, 5.225, 9.955], [5.077, 7.351, 10.091], [3.741, 13.854, 11.43], [9.902, 8.747, 10.433], [7.409, 13.855, 10.402], [7.524, 6.298, 10.384], [1.739, 14.634, 11.424], [-0.001, 6.245, 10.365], [2.001, 12.57, 11.569]], "held_atoms": [0, 1, 2, 3, 4, 5, 6, 7, 8, 9, 10, 11, 12, 13, 14, 15, 16, 17, 18, 19, 20, 21, 22, 23, 24, 25, 26, 27, 28, 29, 30, 31, 32, 33, 34, 35, 36, 37, 38, 39, 40, 41, 42, 43, 44, 45, 46, 47, 48, 49, 50, 51, 52, 53, 54, 55, 56, 57, 58, 59, 60, 61, 62, 63], "kicked_atoms": [108], "direction_of_the_kick": [0, 0, 1], "moves_of_over_0.2_Å_by_the_end_of_the_trial_at_1.876_eV": {"C 95": [-0.17, 0.0, -0.11], "C 100": [-0.04, 0.04, -0.36], "C 102": [0.59, 0.01, 2.49], "F 107": [0.25, 0.73, 1.69], "F 108": [1.24, 0.78, 3.12], "F 112": [0.13, -0.71, 1.59], "F 154": [-0.01, 0.7, 0.25], "F 155": [-0.07, 0.14, 0.15], "F 156": [0.16, 0.15, -0.08], "F 158": [0.22, 0.06, -0.07], "F 161": [0.11, 0.24, -0.41], "F 163": [-0.24, 0.21, -0.15]}}, "run_times": ["r²SCAN relaxation in VASP (164 atoms): 1,515 s on 32 vCPUs (AMD EPYC).", "single point in VASP (r²SCAN), 11 runs (160 to 164 atoms): 119 to 1,394 s each on 32 vCPUs (AMD EPYC, Intel Xeon).", "single points of a free atom or molecule in VASP, in several spin states (r²SCAN), 7 runs (1 to 4 atoms): 45 to 84 s each on 16 vCPUs (AMD EPYC).", "a leg of a r²SCAN trajectory in VASP, 32 runs (164 atoms): 814 to 8,544 s each on 32 vCPUs (AMD EPYC, Intel Xeon).", "single points in VASP (r²SCAN, r²SCAN+rVV10, PBEsol, RPBE), 2 runs (163 to 164 atoms): 391 to 503 s each on 32 vCPUs (AMD EPYC, Intel Xeon).", "single points of a free atom or molecule in VASP, in several spin states (r²SCAN, r²SCAN+rVV10, PBEsol, RPBE) (1 atoms): 59 s on 16 vCPUs (AMD EPYC).", "r²SCAN single point in VASP, with Bader's charges by critic2 (164 atoms): 160 s on 32 vCPUs (AMD EPYC).", "single points in VASP (r²SCAN, HSE06), 2 runs (163 to 164 atoms): 3,739 to 7,218 s each on 32 vCPUs (AMD EPYC, Intel Xeon).", "single points of a free atom or molecule in VASP, in several spin states (r²SCAN, HSE06) (1 atoms): 47 s on 16 vCPUs (AMD EPYC)."]}